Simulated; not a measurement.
{"formula": "Cs2HgF4", "space_group": "I4/mmm", "property": "infrared spectrum", "method": {"name": "r²SCAN, from the harmonic vibrations at Γ and the Born charges", "program": "dft", "known_error": "In our tests of r²SCAN on 200 measured infrared and Raman lines of 41 crystals, half of the frequencies were within 1.6% and nine in ten within 7%, soft ones worst, but no intensity was compared with a measurement."}, "notes": ["By symmetry, the optical modes are 2A1g + 2Eg, seen in Raman spectra alone; 3A2u + 4Eu, seen in infrared spectra alone; and B2u, seen in neither.", "Only a few kinds of bond are examined in naming a mode's motion, so it may also stretch others.", "The lines are at their harmonic, transverse frequencies. Stability away from Γ wasn't calculated. Intensities are areas, averaged over directions and for a mole of the formula as it's written. A relative one has the largest as 100, and is null where symmetry forbids the line. Brackets give the direction of the field that is absorbed. Only the main shares of the kinetic energy are given.", "The values leave out spin–orbit coupling.", "The remaining notes are on the crystal's structure and ground state.", "The gap of a halide in r²SCAN is typically 25 to 35% too narrow, by our tests.", "With spin–orbit coupling a gap in r²SCAN is usually too narrow, so it needn't be nearer the real one than the gap without."], "caution": "Some of these results are doubtful; see the notes after them.", "values": {"infrared_active_lines": 7, "strongest_line_cm-1": 341, "its_intensity_km_per_mol": 372, "total_intensity_km_per_mol": 1285, "highest_polar_longitudinal_frequency_cm-1": 383, "lines": [{"frequency_cm-1": 49, "symmetry": "Eg", "relative_intensity": null, "raman_active": true, "kinetic_energy": "Cs 100%"}, {"frequency_cm-1": 54, "symmetry": "Eu (⊥ c)", "relative_intensity": 17, "raman_active": false, "kinetic_energy": "Cs 45%, Hg 34%, F 22%"}, {"frequency_cm-1": 85, "symmetry": "A2u (∥ c)", "relative_intensity": 9, "raman_active": false, "kinetic_energy": "Cs 50%, Hg 43%"}, {"frequency_cm-1": 86, "symmetry": "Eg", "relative_intensity": null, "raman_active": true, "kinetic_energy": "F 100%", "motion": "stretches Cs–F"}, {"frequency_cm-1": 87, "symmetry": "A1g", "relative_intensity": null, "raman_active": true, "kinetic_energy": "Cs 100%"}, {"frequency_cm-1": 89, "symmetry": "Eu (⊥ c)", "relative_intensity": 33, "raman_active": false, "kinetic_energy": "F 77%, Hg 21%", "motion": "stretches Cs–F"}, {"frequency_cm-1": 113, "symmetry": "B2u", "relative_intensity": null, "raman_active": false, "kinetic_energy": "F 100%", "motion": "stretches Cs–F"}, {"frequency_cm-1": 121, "symmetry": "Eu (⊥ c)", "relative_intensity": 83, "raman_active": false, "kinetic_energy": "F 93%", "motion": "stretches Cs–F"}, {"frequency_cm-1": 161, "symmetry": "A2u (∥ c)", "relative_intensity": 31, "raman_active": false, "kinetic_energy": "F 89%", "motion": "stretches Cs–F"}, {"frequency_cm-1": 313, "symmetry": "A1g", "relative_intensity": null, "raman_active": true, "kinetic_energy": "F 100%"}, {"frequency_cm-1": 324, "symmetry": "A2u (∥ c)", "relative_intensity": 74, "raman_active": false, "kinetic_energy": "F 90%"}, {"frequency_cm-1": 341, "symmetry": "Eu (⊥ c)", "relative_intensity": 100, "raman_active": false, "kinetic_energy": "F 95%"}]}, "structure": {"cell": {"a": 4.646, "c": 14.506}, "sites": [["Cs", "4e", 0, 0, 0.3569], ["Hg", "2a", 0, 0, 0], ["F", "4c", 0, 0.5, 0], ["F", "4e", 0, 0, 0.1545]], "relaxed_in": "r²SCAN", "starting_structure": "a calculated one from the Materials Project"}, "ground_state": {"method": "r²SCAN", "program": "dft", "energy_above_hull_meV_per_atom": 0, "magnetic_order": "none"}, "notes_on_the_results": {"notes": ["The second strongest line, at 121 cm⁻¹, is 83% as strong as the strongest, so a small error could make them change places.", "The Born charges, as means over directions and each element's atoms, are 1.32 for Cs, 2.48 for Hg and −1.28 for F. A line's dipole needn't follow from the mean Born charges, since their principal values run from −2.03 to −0.89 for F."]}, "run_times": {"this_property": ["r²SCAN DFPT Γ-point phonons, permittivity and Born charges with their ground state (7 atoms, 75 k-points, further k-points of its own for the field's response): 31 s on 4 vCPUs (AMD EPYC)."]}}